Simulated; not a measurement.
{"formula": "VAs", "space_group": "I4_1md", "property": "optical response and colour of a metal", "method": {"name": "r²SCAN", "program": "dft", "known_error": "In our tests on 21 metals, its reflectance near 633 nm missed the measured one by 4 percentage points in the median, but by 19 to 28 in copper, TiN and AuAl₂, and in an earlier test by 38 in VN."}, "notes": ["The spectrum is that of independent particles, without local fields or spin–orbit coupling. The free electrons' damping isn't calculated, but taken as 0.1 eV. The transitions between bands are smeared by 0.1 eV, and their lifetimes, which would smooth peaks and dips, are left out.", "A reflectance is a flat surface's at normal incidence, and the colour is that of its mirror reflection in daylight. They and ε are means over polarisations. The film is free-standing and has that mean ε, and the sunlight is AM1.5G. The sphere is far smaller than the wavelength, and a value for a range is a mean over photon energy.", "These are the figures of the magnetic order that is given, and can change much with that order. The plasma energy and colour can be far off if the moments are false."], "caution": "Some of these results are doubtful; see the notes after them.", "values": {"unscreened_plasma_energy_of_free_electrons_eV": null, "polarisation_of_plasmon_and_onset": "none, as they are those of the mean ε", "lowest_plasmon_eV": null, "interband_onset_eV": null, "reflectance_percent": {"450 nm": 43, "550 nm": 47, "633 nm": 50, "650 nm": 50}, "permittivity_at_633_nm": {"ε1": 5.7, "ε2": 21}, "interband_ε2": {"0.5 eV": 37, "0.75 eV": 34, "1 eV": 23, "1.25 eV": 27, "1.5 eV": 32, "2 eV": 20, "3 eV": 17, "5 eV": 13}, "colour_CIELAB": {"L*": 74, "a*": 2, "b*": 3, "C*": 4}, "sunlight_absorbed_by_an_opaque_piece_percent": 48, "daylight_through_a_10_nm_film_percent": 25, "width_of_hyperbolic_range_eV": 0.0, "absorption_of_a_small_sphere_in_water_um2_per_um3": {"400 to 700 nm": 12, "700 to 1350 nm": 3.7}, "mean_interband_ε2_from_800_to_2500_nm": 30}, "structure": {"cell": {"a": 3.294, "c": 11.213}, "sites": [["V", "4a", 0, 0, 0], ["As", "4a", 0, 0, 0.4174]], "relaxed_in": "r²SCAN", "starting_structure": "a calculated one from the Alexandria database"}, "ground_state": {"method": "r²SCAN", "program": "dft", "energy_above_hull_meV_per_atom": 121, "magnetic_order": "antiferromagnetic"}, "notes_on_the_results": {"notes": ["In this method it is a semimetal, whose few free carriers depend on how the Fermi level is smeared. Their plasma energy comes out about 1.5 eV (1.7 across c and 0.9 along c), which is too rough to count as a value, and the plasmon gets none either.", "Up to 8 eV, the mean ε₂ of the transitions between bands has a local peak of 32 at 1.5 eV. It is already over 1 at 0.3 eV, the lowest energy that is looked at, so no onset is given.", "The absorption of a small sphere of it in water has no strong, clear peak between 0.5 and 5 eV, but rises to 34 μm² per μm³ by 5 eV. The sphere's plasmon needs ε₁ near −3.5 and a small ε₂.", "From 5.22 eV to 5.31 eV, ε₁ is negative for one polarisation and positive for another. But to count as hyperbolic it has to be larger in size than ε₂ in both, and no such range is 0.05 eV wide. Within that stretch it comes nearest at 5.28 eV, where ε is −0.08 + 13i across c and 0.75 + 15i along c.", "The remaining notes are on the crystal's structure and ground state.", "The crystal lies 121 meV per atom above another structure of this formula, one from the Materials Project in space group Cmcm.", "DFT often gives a metal weak moments that the real one lacks, so this one's may not be real.", "The ground state's bands, in r²SCAN, touch or overlap only slightly, and that functional can close a real gap."]}, "run_times": {"this_property": ["r²SCAN single point with independent-particle optics (4 atoms, 3,456 k-points, 1,728-point k-mesh for the optics, 59 bands, k·p interpolation between the k-points, spin-polarised): 72 s on 16 vCPUs (AMD EPYC)."]}}